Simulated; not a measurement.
{"formula": "AgNiCo3O8", "space_group": "C2/m", "property": "altermagnetism and spin splitting", "method": {"name": "r²SCAN+U (U = 2.4 eV on Ni and 2.3 eV on Co)", "program": "dft", "known_error": "Its classing of a given order agreed with a second analysis for all 137 antiferromagnets in our tests, so it is as sure as the calculated order and structure."}, "notes": ["The remaining notes are on the crystal's structure and ground state.", "In our tests on oxides, the gap in r²SCAN with a U missed measured ones by 0.5 eV on average, and was about as often too wide as too narrow.", "r²SCAN+U can choose the wrong magnetic order, or give one to a crystal that really has none.", "With a U, an order of the d orbitals can distort a crystal far more than it really does."], "structure": {"cell": {"a": 9.817, "b": 5.621, "c": 5.834, "beta": 112.4}, "sites": [["Ag", "2a", 0, 0, 0], ["Ni", "2d", 0, 0.5, 0.5], ["Co", "2c", 0, 0, 0.5], ["Co", "4f", 0.25, 0.25, 0.5], ["O", "4i", 0.207, 0, 0.6735], ["O", "4i", 0.2951, 0, 0.3291], ["O", "8j", 0.0451, 0.2398, 0.3141]], "relaxed_in": "r²SCAN+U (U = 2.4 eV on Ni and 2.3 eV on Co)", "starting_structure": "a calculated one, made by putting other elements into a structure from the Materials Project or the Crystallography Open Database and relaxing it with the learned potential PET-OMat"}, "values": {"is_altermagnet": false, "largest_spin_moment_within_a_sphere_μB": 1.04}, "ground_state": {"method": "r²SCAN+U", "program": "dft", "energy_above_hull_meV_per_atom": 108, "magnetic_order": "antiferromagnetic"}, "notes_on_the_results": {"notes": ["In the calculated order, spins are parallel out to 2.81 Å, and opposed in all of the Co2–Ni pairs at 2.83 Å. An element's sites are numbered as they come in the structure. The real crystal's pattern can be another.", "It isn't an altermagnet, since a translation takes one spin's atoms to the other's, which makes the two spins' bands the same at every k-point. None of the orders that were searched is one.", "The remaining notes are on the crystal's structure and ground state.", "The crystal's relaxation began in space group R-3m with 13 atoms in the primitive cell, and didn't keep that symmetry."]}}